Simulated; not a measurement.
{"formula": "Na2N2O3·H2O", "space_group": "Pbcm", "property": "orbital make-up of the electronic states", "method": {"name": "r²SCAN, with Löwdin's projections of the states", "program": "our DFT code", "known_error": "In our tests on 61 crystals, our DFT code and VASP agreed within 0.05 eV on a centre and 1 point on a share nine times in ten, but another choice of orbitals often changes a share by 10 to 60% of itself, and typically moves a centre by 0.1 eV, or by 0.3 for an early metal's d and 0.7 for a metal's p."}, "notes": ["Our DFT code projects the states on free atoms' orbitals, made orthogonal by Löwdin's method, and our own script averages over energy, so counts and shares are approximate.", "A shell's centre is the mean energy of the middle 80% of its filled states, over all its element's atoms, and its marks are the means around their 10% and 90% points. Its count includes its share of the bonds, so a formally empty shell has one too.", "Energies are from the valence-band top, and states are counted down to −12 eV. A shell may have gaps between its marks, so its centre is a mean and needn't be a level. Weight in a distant band can pull a mark far out, and the centre too.", "The shares of the highest filled and the lowest empty state are means over any states that are degenerate with them. Those within 0.3 eV can differ, since a flatter band nearby can outweigh that state.", "The rest of the states lies in shells that aren't named, such as most elements' outer s, or in no orbital, as between the atoms. Most metals' empty p shells aren't projected on, so their neighbours' counts and shares take in part of that weight.", "The remaining notes are on the crystal's structure and ground state.", "The gap in r²SCAN is typically 20 to 30% too narrow, by our tests."], "caution": "Some of these results are doubtful; see the notes after them.", "structure": {"cell": {"a": 6.312, "b": 9.654, "c": 6.644}, "sites": [["Na", "4a", 0, 0, 0], ["Na", "4c", 0.3311, 0.25, 0], ["N", "4d", 0.3861, 0.5244, 0.25], ["N", "4d", 0.4266, 0.973, 0.25], ["H", "8e", 0.1765, 0.7229, 0.6052], ["O", "4c", 0.9241, 0.25, 0], ["O", "4d", 0.2353, 0.4275, 0.25], ["O", "4d", 0.2641, 0.0574, 0.25], ["O", "4d", 0.3924, 0.8392, 0.25]], "relaxed_in": "r²SCAN", "starting_structure": "a measured one from the Crystallography Open Database"}, "values": {"filled_shells": {"N 2p": {"electrons_per_atom": 2.5, "centre_eV": -5.97, "lower_mark_eV": -8.8, "upper_mark_eV": -0.7}, "H 1s": {"electrons_per_atom": 0.4, "centre_eV": -8.25, "lower_mark_eV": -10.2, "upper_mark_eV": -5.6}, "O 2p": {"electrons_per_atom": 4.8, "centre_eV": -4.26, "lower_mark_eV": -8.8, "upper_mark_eV": -1.0}}, "shares_within_0.3_eV_of_the_valence_band_top_percent": {"O 2p": 70, "N 2p": 27, "the rest": 2}, "shares_within_0.3_eV_of_the_conduction_band_bottom_percent": {"N 2p": 66, "O 2p": 28, "H 1s": 1, "the rest": 6}, "shares_of_the_highest_filled_state_percent": {"O 2p": 71, "N 2p": 28, "the rest": 1}, "shares_of_the_lowest_empty_state_percent": {"N 2p": 65, "O 2p": 28, "H 1s": 1, "the rest": 6}}, "ground_state": {"method": "r²SCAN", "program": "our DFT code", "energy_above_hull_meV_per_atom": 152, "magnetic_order": "none"}, "notes_on_the_results": {"notes": ["What a shell has below the lowest energy that is counted, as in the 2s bands of N, O and F, is left out, so its count can be short. That limit may run through a band here, so the marks and centres of H 1s may depend on it."]}, "run_times": {"this_property": ["Our DFT code, r²SCAN single point with density of states (40 atoms, 48 k-points, 486-point k-mesh for the density of states): 42 s on 16 vCPUs (AMD EPYC)."]}}